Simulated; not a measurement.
{"material": "TiAl(101) on NbB(010) (CrB structure)", "family": "metal films on borides", "design": {"metal": "TiAl(101)", "substrate": "NbB(010)"}, "interface": "TiAl(101) on NbB(010) (CrB structure)", "metal_structure": "L1₀", "model": "A clean film on a clean face, at 0 K. It is strained to a common cell with at least six of its atoms to a layer, and never to a smaller one or a multiple of that, even where the two lattices match, so it usually meets the face at many different sites. The work of adhesion is the work to part them, or twice the metal's surface energy if that is less. The contact angle follows from it by the Young–Dupré equation.", "method": "r²SCAN+rVV10 with PAW at 450 eV, in the DFT code. The learned potential PET-MAD searched for the face's reconstruction and the film's placing, and DFT relaxed the lowest that it found, with the ceramic's lower half held and the film's outer layers rigid. There is no dipole correction. Each material's crystal and surface energy, and an insulator's band edges, were calculated once beforehand, and aren't among this design's timed runs.", "check_against_measurements": {"summary": "The work of adhesion was compared with published wetting, mostly read at second hand (Samsonov 1973, Passerone 2006 and 2007, and others). Nearly all is of liquid drops, whose works were divided by 0.78, the median ratio of the liquids' measured tensions to the calculated surface energies. On 18 pairs, changes were 1.21 J/m² off, against 1.36 for predicting none. All 18 were calculated to wet fully, though 13 were measured at over 90°, perhaps on oxidised faces. Each value is then twice the metal's surface energy, whatever the substrate. With one disputed pair, Cu on TiB₂, the method is no better than predicting no change. The height is unchecked. Those pairs are all on TiB₂, ZrB₂ and HfB₂, so the other borides are unchecked, as are films of Sb, Bi and compounds.", "properties": {"work of adhesion": {"bar": "missed, with an error in a change of 1.21 J/m² where at most 0.45 was allowed, and 55% of signs right where 80% were needed", "least_change_taken_as_resolved": "1.3 J/m²"}}}, "warnings": ["The film is perfectly ordered, and none of its elements is let gather at a face. Its contact angle is only formal."], "work_of_adhesion_J_per_m2": 4.07, "work_to_part_J_per_m2": 4.07, "work_to_part_before_sides_relax_J_per_m2": 4.63, "work_to_part_by_PET_MAD_J_per_m2": 3.53, "given_back_as_sides_relax_J_per_m2": {"film": 0.48, "ceramic": 0.08}, "contact_angle_degrees": 9, "metal_surface_energy_J_per_m2": 2.05, "ceramic_surface_energy_mean_of_both_faces_J_per_m2": 3.72, "first_layer_above_highest_ceramic_atom_angstrom": 2.21, "first_layer_to_nearest_ceramic_atom": {"Al–Nb": {"least_angstrom": 2.61, "mean_angstrom": 2.71, "film_atoms": 6, "film_atoms_near_the_least": 6, "near_means_within_angstrom": 0.35}, "Al–B": {"least_angstrom": 2.88, "mean_angstrom": 3.38, "film_atoms": 6, "film_atoms_near_the_least": 2, "near_means_within_angstrom": 0.35}, "Ti–Nb": {"least_angstrom": 2.66, "mean_angstrom": 2.74, "film_atoms": 6, "film_atoms_near_the_least": 6, "near_means_within_angstrom": 0.35}, "Ti–B": {"least_angstrom": 2.7, "mean_angstrom": 3.25, "film_atoms": 6, "film_atoms_near_the_least": 2, "near_means_within_angstrom": 0.35}}, "in_the_top_angstrom_of_a_cell_of_the_bare_face": "1 Nb and 1 B", "area_angstrom2": 83.3, "film_principal_strains": [0.0327, -0.0284], "angle_as_laid_between_film_shortest_in_plane_bond_and_face_shortest_repeat_degrees": 22.6, "k_mesh": [4, 2, 1], "crystals": ["NbB is indexed in Cmcm, with a = 3.293 Å, b = 8.729 Å, c = 3.163 Å, as DFT relaxed it. It started from the Crystallography Open Database's entry 1511254, which PET-MAD relaxed first.", "TiAl is indexed in P4/mmm, with a = 2.806 Å, c = 4.057 Å, as DFT relaxed it. It started from the Materials Project's entry mp-1953, which PET-MAD relaxed first."], "structure_relaxed_by_PET_MAD": {"cell_angstrom": [[-6.586, 3.163, 0.0], [-6.586, -9.489, 0.0], [0.0, 0.0, 27.193]], "elements": ["Nb", "Nb", "Nb", "Nb", "Nb", "Nb", "Nb", "Nb", "B", "B", "B", "B", "B", "B", "B", "B", "B", "B", "B", "B", "B", "B", "B", "B", "Nb", "Nb", "Nb", "Nb", "Nb", "Nb", "Nb", "Nb", "Nb", "Nb", "Nb", "Nb", "Nb", "Nb", "Nb", "Nb", "B", "B", "B", "B", "B", "B", "B", "B", "B", "B", "B", "B", "B", "B", "B", "B", "Nb", "Nb", "Nb", "Nb", "Nb", "Nb", "Nb", "Nb", "Ti", "Ti", "Ti", "Ti", "Ti", "Ti", "Al", "Al", "Al", "Al", "Al", "Al", "Ti", "Ti", "Ti", "Ti", "Ti", "Ti", "Al", "Al", "Al", "Al", "Al", "Al", "Ti", "Ti", "Ti", "Ti", "Ti", "Ti", "Al", "Al", "Al", "Al", "Al", "Al", "Ti", "Ti", "Ti", "Ti", "Ti", "Ti", "Al", "Al", "Al", "Al", "Al", "Al"], "positions_angstrom": [[-6.586, -3.955, 5.5], [-9.879, -3.955, 5.5], [-3.293, -0.792, 5.5], [-6.586, -0.792, 5.5], [-3.293, -3.955, 5.5], [-6.586, -7.118, 5.5], [-9.879, -7.118, 5.5], [-6.586, 2.371, 5.5], [-8.233, -5.536, 6.255], [-11.526, -5.536, 6.255], [-4.94, -2.373, 6.255], [-8.233, -2.373, 6.255], [-4.94, -5.536, 6.255], [-1.647, 0.79, 6.255], [-4.94, 0.79, 6.255], [-8.233, 0.79, 6.255], [-8.232, -3.954, 7.205], [-11.526, -3.954, 7.205], [-4.939, -0.791, 7.205], [-8.232, -0.791, 7.205], [-4.939, -3.954, 7.205], [-8.232, -7.117, 7.205], [-4.939, 2.372, 7.205], [-1.646, -0.791, 7.205], [-6.586, -5.535, 7.985], [-9.879, -5.535, 7.985], [-3.293, -2.372, 7.985], [-6.586, -2.372, 7.985], [-9.879, -2.372, 7.985], [-6.586, -8.698, 7.985], [-3.293, 0.791, 7.985], [-6.586, 0.791, 7.985], [-8.226, -3.96, 9.813], [-4.938, -7.116, 9.788], [-4.94, -0.786, 9.831], [-8.238, -0.783, 9.858], [-4.921, -3.952, 9.836], [-8.238, -7.107, 9.814], [-4.955, 2.374, 9.835], [-1.64, -0.794, 9.853], [-6.573, -5.537, 10.576], [-9.89, -5.532, 10.581], [-3.301, -2.378, 10.662], [-6.574, -2.373, 10.588], [-9.878, -2.376, 10.599], [-6.588, -8.696, 10.598], [-3.304, 0.796, 10.594], [-6.578, 0.802, 10.666], [-6.562, -3.98, 11.531], [-9.874, -3.959, 11.506], [-3.292, -0.803, 11.551], [-6.586, -0.772, 11.557], [-3.298, -3.971, 11.664], [-6.59, -7.113, 11.504], [-9.897, -7.087, 11.534], [-6.585, 2.384, 11.645], [-8.222, -5.528, 12.375], [-11.547, -5.456, 12.386], [-5.001, -2.378, 12.428], [-8.22, -2.428, 12.348], [-4.921, -5.623, 12.386], [-1.653, 0.854, 12.345], [-4.867, 0.803, 12.441], [-8.239, 0.792, 12.464], [-8.919, -4.074, 14.684], [-12.074, -9.03, 15.009], [-7.52, -6.922, 14.672], [-9.908, -1.23, 14.378], [-10.911, -11.491, 14.988], [-13.123, -6.543, 14.495], [-13.696, -11.246, 14.748], [-10.222, -6.732, 14.448], [-6.187, -4.297, 14.448], [-14.777, -8.696, 15.073], [-9.284, -9.256, 14.783], [-11.501, -4.015, 14.776], [-12.401, -12.363, 17.072], [-9.071, -7.564, 17.051], [-11.279, -2.324, 16.966], [-13.416, -9.722, 17.169], [-14.532, -7.037, 17.119], [-10.146, -4.955, 17.058], [-8.56, -2.551, 17.007], [-11.802, -7.274, 17.057], [-7.424, -5.222, 16.981], [-16.213, -9.483, 17.121], [-10.675, -9.957, 17.166], [-12.915, -4.714, 17.018], [-7.206, -3.593, 19.385], [-10.499, -8.337, 19.385], [-12.694, -3.066, 19.385], [-14.89, -10.446, 19.385], [-15.987, -7.81, 19.385], [-11.596, -5.701, 19.385], [-9.95, -3.329, 19.385], [-13.243, -8.073, 19.385], [-8.852, -5.965, 19.385], [-17.634, -10.182, 19.385], [-12.145, -10.709, 19.385], [-14.341, -5.438, 19.385], [-8.627, -4.275, 21.693], [-11.92, -9.02, 21.693], [-7.529, -6.911, 21.693], [-9.724, -1.639, 21.693], [-10.822, -11.655, 21.693], [-13.017, -6.384, 21.693], [-13.566, -11.392, 21.693], [-10.273, -6.647, 21.693], [-5.882, -4.539, 21.693], [-14.664, -8.756, 21.693], [-9.176, -9.283, 21.693], [-11.371, -4.012, 21.693]]}, "structure_relaxed_by_DFT": {"cell_angstrom": [[-6.586, 3.163, 0.0], [-6.586, -9.489, 0.0], [0.0, 0.0, 27.193]], "elements": ["Nb", "Nb", "Nb", "Nb", "Nb", "Nb", "Nb", "Nb", "B", "B", "B", "B", "B", "B", "B", "B", "B", "B", "B", "B", "B", "B", "B", "B", "Nb", "Nb", "Nb", "Nb", "Nb", "Nb", "Nb", "Nb", "Nb", "Nb", "Nb", "Nb", "Nb", "Nb", "Nb", "Nb", "B", "B", "B", "B", "B", "B", "B", "B", "B", "B", "B", "B", "B", "B", "B", "B", "Nb", "Nb", "Nb", "Nb", "Nb", "Nb", "Nb", "Nb", "Ti", "Ti", "Ti", "Ti", "Ti", "Ti", "Al", "Al", "Al", "Al", "Al", "Al", "Ti", "Ti", "Ti", "Ti", "Ti", "Ti", "Al", "Al", "Al", "Al", "Al", "Al", "Ti", "Ti", "Ti", "Ti", "Ti", "Ti", "Al", "Al", "Al", "Al", "Al", "Al", "Ti", "Ti", "Ti", "Ti", "Ti", "Ti", "Al", "Al", "Al", "Al", "Al", "Al"], "positions_angstrom": [[-6.586, -3.955, 5.5], [-9.879, -3.955, 5.5], [-3.293, -0.792, 5.5], [-6.586, -0.792, 5.5], [-3.293, -3.955, 5.5], [-6.586, -7.118, 5.5], [-9.879, -7.118, 5.5], [-6.586, 2.371, 5.5], [-8.233, -5.536, 6.255], [-11.526, -5.536, 6.255], [-4.94, -2.373, 6.255], [-8.233, -2.373, 6.255], [-4.94, -5.536, 6.255], [-1.647, 0.79, 6.255], [-4.94, 0.79, 6.255], [-8.233, 0.79, 6.255], [-8.232, -3.954, 7.205], [-11.526, -3.954, 7.205], [-4.939, -0.791, 7.205], [-8.232, -0.791, 7.205], [-4.939, -3.954, 7.205], [-8.232, -7.117, 7.205], [-4.939, 2.372, 7.205], [-1.646, -0.791, 7.205], [-6.586, -5.535, 7.985], [-9.879, -5.535, 7.985], [-3.293, -2.372, 7.985], [-6.586, -2.372, 7.985], [-9.879, -2.372, 7.985], [-6.586, -8.698, 7.985], [-3.293, 0.791, 7.985], [-6.586, 0.791, 7.985], [-8.225, -3.967, 9.84], [-4.936, -7.118, 9.828], [-4.941, -0.789, 9.867], [-8.236, -0.789, 9.892], [-4.923, -3.961, 9.874], [-8.239, -7.103, 9.835], [-4.957, 2.375, 9.882], [-1.645, -0.793, 9.886], [-6.571, -5.537, 10.598], [-9.884, -5.534, 10.6], [-3.302, -2.381, 10.67], [-6.581, -2.379, 10.605], [-9.875, -2.381, 10.626], [-6.593, -8.692, 10.614], [-3.301, 0.796, 10.605], [-6.579, 0.8, 10.684], [-6.566, -3.976, 11.54], [-9.868, -3.96, 11.532], [-3.295, -0.798, 11.565], [-6.585, -0.782, 11.573], [-3.297, -3.976, 11.663], [-6.59, -7.113, 11.519], [-9.89, -7.093, 11.539], [-6.591, 2.388, 11.67], [-8.22, -5.534, 12.378], [-11.544, -5.456, 12.384], [-4.99, -2.383, 12.427], [-8.231, -2.44, 12.36], [-4.923, -5.634, 12.403], [-1.646, 0.869, 12.343], [-4.876, 0.8, 12.454], [-8.242, 0.792, 12.461], [-8.985, -4.091, 14.62], [-12.074, -9.017, 15.018], [-7.512, -6.913, 14.631], [-9.945, -1.206, 14.33], [-10.918, -11.498, 14.996], [-13.183, -6.653, 14.336], [-13.703, -11.224, 14.722], [-10.234, -6.733, 14.439], [-6.233, -4.263, 14.387], [-14.791, -8.724, 15.066], [-9.312, -9.285, 14.727], [-11.534, -4.098, 14.768], [-12.416, -12.362, 17.058], [-9.096, -7.55, 17.019], [-11.308, -2.33, 16.898], [-13.433, -9.718, 17.167], [-14.565, -7.042, 17.082], [-10.14, -4.92, 17.079], [-8.566, -2.551, 16.974], [-11.822, -7.251, 17.032], [-7.44, -5.205, 16.942], [-16.224, -9.485, 17.097], [-10.692, -9.938, 17.146], [-12.926, -4.705, 16.993], [-7.209, -3.578, 19.343], [-10.502, -8.322, 19.343], [-12.698, -3.051, 19.343], [-14.893, -10.431, 19.343], [-15.991, -7.795, 19.343], [-11.6, -5.686, 19.343], [-9.953, -3.314, 19.343], [-13.246, -8.059, 19.343], [-8.856, -5.95, 19.343], [-17.637, -10.167, 19.343], [-12.149, -10.694, 19.343], [-14.344, -5.423, 19.343], [-8.63, -4.26, 21.65], [-11.923, -9.005, 21.65], [-7.532, -6.896, 21.65], [-9.728, -1.624, 21.65], [-10.825, -11.64, 21.65], [-13.021, -6.369, 21.65], [-13.57, -11.377, 21.65], [-10.277, -6.632, 21.65], [-5.886, -4.524, 21.65], [-14.667, -8.741, 21.65], [-9.179, -9.268, 21.65], [-11.374, -3.997, 21.65]]}, "run_times": ["search of a film's placings with PET-MAD (112 atoms): 74 s on 16 vCPUs (AMD EPYC).", "r²SCAN+rVV10 relaxation of a slab, 5 runs (48 to 112 atoms): 31 to 244 s each on 16 vCPUs (AMD EPYC)."]}